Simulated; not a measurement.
{"formula": "Ca3AgIn3Si2", "space_group": "P-62m", "property": "relaxed structure and formation energy", "method": {"name": "r²SCAN", "program": "dft", "known_error": "On alloys and other crystals with few anions or none in our tests, it missed measured formation enthalpies by 0.05 eV per atom and volumes by 1.5% on average. Its competing phases and elements may have used any of our builds. Put on one zero, their energies agreed within 0.13 meV per atom in nine of ten, but about one magnetic run in fifty ended in another state."}, "notes": ["A learned potential took the relaxation's first steps, and DFT finished it. No distortion of lower symmetry was looked for, except any that an order of spins or orbitals brings, so the crystal may be unstable against one.", "The hull is built from a list of measured and predicted phases of these elements, in the same method. Most of those were relaxed by a learned potential and then loosely by DFT, which in a few left the potential's cell as it was.", "In our tests the cohesive energies of 22 transition metals missed by 0.4 eV per atom on average, and a compound carries its elements' errors in proportion.", "The states at the Fermi level are averaged over about 0.1 eV.", "The formation energy is relative to fcc Ca, fcc Ag, tetragonal In and diamond Si.", "Our list of phases has no other structure of this formula, so none was compared."], "values": {"formation_energy_eV_per_atom": -0.494, "energy_above_hull_meV_per_atom": 50, "cohesive_energy_eV_per_atom": 3.34, "band_gap_eV": 0.0, "states_at_fermi_level_per_eV_per_atom": 0.18, "unenhanced_sommerfeld_coefficient_mJ_per_K2_per_mol_of_atoms": 0.43, "density_g_per_cm3": 4.98, "volume_Å3_per_atom": 23.27, "magnetic_order": "none", "dimensions_of_bonding": 3, "is_polar": false, "nearest_neighbours_Å": {"In–Si": 2.78, "Ag–In": 2.92, "Ca–Ag": 3.09}, "neighbours": {"Ca": "1 Ag at 3.09 Å, 4 Si at 3.14 Å, 6 In (2 at 3.28 and 4 at 3.51 Å) and 4 Ca at 3.79 Å", "Ag": "6 In at 2.92 Å and 3 Ca at 3.09 Å", "In": "2 Si at 2.78 Å, 2 Ag at 2.92 Å, 2 In at 3.20 Å and 6 Ca (2 at 3.28 and 4 at 3.51 Å)", "Si": "3 In at 2.78 Å and 6 Ca at 3.14 Å"}, "lowest_mixture_of_other_formulas": [{"formula": "CaIn2", "space_group": "P6_3/mmc", "share_of_atoms": 0.444, "formation_energy_eV_per_atom": -0.594, "structure_is_from": "the Materials Project"}, {"formula": "Ca2AgSi3", "space_group": "Fmmm", "share_of_atoms": 0.444, "formation_energy_eV_per_atom": -0.516, "structure_is_from": "the Materials Project"}, {"formula": "CaAgIn", "space_group": "Pnma", "share_of_atoms": 0.111, "formation_energy_eV_per_atom": -0.455, "structure_is_by_analogy": true}], "energy_above_that_mixture_meV_per_atom": 50}, "structure": {"cell": {"a": 7.323, "c": 4.51}, "sites": [["Ca", "3f", 0.4217, 0, 0], ["Ag", "1a", 0, 0, 0], ["In", "3g", 0.7475, 0, 0.5], ["Si", "2d", "1/3", "2/3", 0.5]], "relaxed_in": "r²SCAN", "before_relaxation": {"source": "a guess, made by putting other elements into a known structure and scaling its cell", "space_group": "P-62m", "cell": {"a": 7.297, "c": 4.624}, "sites": [["Ca", "3f", 0.4285, 0, 0], ["Ag", "1a", 0, 0, 0], ["In", "3g", 0.7614, 0, 0.5], ["Si", "2d", "1/3", "2/3", 0.5]]}}, "notes_on_the_results": {"notes": ["No moments survive from a start with parallel spins.", "Its electrons could fill whole bands, but these overlap the next by at least 1.00 eV."]}, "run_times": {"relaxation_and_ground_state": ["The learned potential PET-MAD, first guess at the structure, which DFT may not use (9 atoms): 10 s on 4 vCPUs (AMD EPYC).", "r²SCAN single point, 4 runs (9 atoms): from 16 s (200 k-points, light settings) to 29 s (200 k-points, spin-polarised, light settings) on 4 vCPUs (Intel Xeon), summing to 91 s.", "r²SCAN relaxation (9 atoms, 200 k-points, 4 steps): 23 s on 4 vCPUs (Intel Xeon).", "r²SCAN relaxation (9 atoms, 539 k-points, 4 steps): 9 s on 16 vCPUs (AMD EPYC).", "r²SCAN single point with band energies (9 atoms, 243 k-points, bands at 116 k-points): 12 s on 16 vCPUs (Intel Xeon).", "Together these used 14 vCPU-minutes."]}}